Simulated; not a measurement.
{"formula": "CaSn3", "space_group": "Pm-3m", "property": "phonon-limited electrical resistivity", "method": {"name": "Harmonic phonons and their coupling to the electrons by linear response in PBEsol, with spin–orbit coupling, and then the Boltzmann equation, whose result our own script scales to the converged plasma energy", "program": "dft", "known_error": "In our tests on 16 heavy metals it gave 0.6 to 1.3 times the measured resistivities, and typically 0.85 times."}, "notes": ["The mesh of phonons stands for a supercell 14 Å wide. The electrons' smearing of 0.4 eV, with which the phonons were calculated, can hide a weak charge-density wave. For the sums over the Fermi surface, the phonons and their coupling were interpolated onto a much denser mesh.", "The wire is a square one along an edge of the cubic cell, whose walls scatter every electron diffusely. Wires in other directions may differ: in our two tests on cubic metals, they gave up to 7% more in NiAl, and about twice as much in ReO₃.", "In our tests on 19 superconductors, which were without spin–orbit coupling, λ in PBEsol missed the value inferred from experiment by a factor of 1.4 on average.", "It's in PBEsol since we don't run r²SCAN's linear response with spin–orbit coupling.", "The remaining notes are on the crystal's structure and ground state.", "r²SCAN puts grey tin, the reference for Sn, about 0.1 eV per atom too far below white tin, the metal (against the real difference in Mehl et al., arXiv:2010.07168). So a metal's formation energy can be about 0.1 eV too high for each Sn atom, as our fit to measured intermetallics also finds, with a wide scatter. That changes its energy above the hull only where elemental Sn is a competing phase."], "caution": "Some of these results are doubtful; see the notes after them.", "structure": {"cell": {"a": 4.739}, "sites": [["Ca", "1a", 0, 0, 0], ["Sn", "3c", 0, 0.5, 0.5]], "relaxed_in": "r²SCAN", "starting_structure": "a measured one from the Crystallography Open Database"}, "values": {"resistivity_300K_microohm_cm": 22, "resistivity_rise_300K_percent_per_K": 0.34, "resistivity_77K_microohm_cm": 4.7, "resistivity_of_8nm_wire_along_best_of_three_axes_300K_microohm_cm": 45, "current_weighted_mean_free_path_300K_nm": 10, "drude_lifetime_300K_fs": 9.7, "electronic_thermal_conductivity_by_wiedemann_franz_300K_W_per_m_K": 33, "plasma_energy_eV": 4.8, "root_mean_square_fermi_speed_1e6_m_per_s": 0.89, "states_of_both_spins_at_fermi_level_per_eV_per_atom": 0.28, "electron_phonon_coupling_lambda": 0.43, "transport_electron_phonon_coupling": 0.42, "phonon_energy_below_which_half_of_the_transport_coupling_lies_meV": 9.9, "phonon_energy_below_which_half_of_the_resistivity_at_77K_lies_meV": 9.4}, "ground_state": {"method": "r²SCAN", "program": "dft", "energy_above_hull_meV_per_atom": 53, "magnetic_order": "none"}, "notes_on_the_results": {"notes": ["A separate calculation in r²SCAN, without spin–orbit coupling, found an imaginary harmonic phonon, of 5.9i meV. So the crystal may distort, or its softest phonons may depend much on the method or the meshes, and these values may be well off.", "The values aren't for the structure given, but for the one to which it relaxes again in PBEsol without spin–orbit coupling, where its volume is 3.1% smaller.", "In μΩ cm, the resistivity is 1207 times the transport coupling, λ_tr, over the square of the plasma energy in eV, times 0.98 for how fully 300 K excites the phonons, and times 1.02 for the rest: the current favours the states that scatter least, and the bands change within kT of the Fermi level. The rise with temperature and the value at 77 K are by Ziman's formula, which at 77 K lay 10 to 80% above the full Boltzmann equation in our tests.", "The mean free path isn't scaled to the converged plasma energy, and its convergence with the mesh for the Fermi surface wasn't checked. With an eighth of the points on the mesh for the Fermi surface, the resistivity comes out 2% lower, and the wire's differs by 1%. The full mesh's density of states is within 3% of the converged one. The phonons' own mesh wasn't refined. The phonons were calculated directly at none of the wavevectors that would double the primitive cell, so an instability there could be missed.", "The remaining notes are on the crystal's structure and ground state.", "Learned potentials relaxed some other structures of this formula and put them higher, and DFT didn't calculate them, so one may still be lower."]}, "run_times": {"this_property": ["PBEsol single point (4 atoms, 5×5×5 k-mesh): 3 s on 4 vCPUs (Intel Xeon 6975P-C).", "PBEsol relaxation (4 atoms, 500 k-points, 4 steps): 8 s on 4 vCPUs (Intel Xeon 6975P-C).", "PBEsol relaxation (4 atoms, 2,048 k-points, 4 steps): 4 s on 16 vCPUs (AMD EPYC).", "PBEsol+SOC DFPT electron–phonon coupling with its ground state, Boltzmann resistivity and Eliashberg equations (4 atoms, 9×9×9 k-mesh, 3×3×3 q-mesh, 22×22×22 fine k- and q-mesh): 7.2 min on 60 vCPUs (Intel Xeon).", "Together these used 7.2 vCPU-hours."]}}